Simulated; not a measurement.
{"formula": "BaCu4As3", "space_group": "P4/mmm", "property": "electric field gradients and quadrupole couplings", "method": {"name": "r²SCAN", "program": "dft", "known_error": "In our tests on 74 crystals, 83 quadrupole couplings of various elements lay typically 10% from the measured ones, and within 25% four times in five, though small ones can be far off."}, "notes": ["The gradients are for atoms at rest. Vzz is the tensor's principal value of largest size. A coupling is the size of eQVzz/h, for the isotope's tabulated quadrupole moment Q (Stone, IAEA, INDC(NDS)-0833, 2021). A site's number counts its element's sites in the structure's order."], "caution": "Some of these results are doubtful; see the notes after them.", "structure": {"cell": {"a": 4.097, "c": 8.983}, "sites": [["Ba", "1a", 0, 0, 0], ["Cu", "4i", 0, 0.5, 0.3438], ["As", "1b", 0, 0, 0.5], ["As", "2h", 0.5, 0.5, 0.2029]], "relaxed_in": "r²SCAN", "starting_structure": "a calculated one from the Alexandria database"}, "values": {"sites": {"Ba": {"Vzz_1e21_V_per_m2": -1.76, "asymmetry": 0.0, "isotope": "137Ba", "quadrupole_coupling_size_MHz": 10.0, "highest_NQR_line_MHz": 5.01}, "Cu": {"Vzz_1e21_V_per_m2": -2.87, "asymmetry": 0.56, "Vzz_axis": "at right angles to c", "isotope": "63Cu", "quadrupole_coupling_size_MHz": 15.3, "highest_NQR_line_MHz": 8.03}, "As1": {"Vzz_1e21_V_per_m2": 3.12, "asymmetry": 0.0, "isotope": "75As", "quadrupole_coupling_size_MHz": 23.4, "highest_NQR_line_MHz": 11.7}, "As2": {"Vzz_1e21_V_per_m2": 2.81, "asymmetry": 0.0, "isotope": "75As", "quadrupole_coupling_size_MHz": 21.2, "highest_NQR_line_MHz": 10.6}}}, "ground_state": {"method": "r²SCAN", "program": "dft", "energy_above_hull_meV_per_atom": 28, "magnetic_order": "none"}, "notes_on_the_results": {"notes": ["By Löwdin's projections, Cu's d orbitals hold 9.71 electrons, and dxy + dx²−y² − (dxz + dyz)/2 − dz² is 0.00, with z along the axis of Vzz. These counts move charge from anions to cations, so they compare only between sites with like neighbours, and to about 0.03 electron. A positive imbalance makes Vzz more positive, but uneven p orbitals, which aren't counted, often outweigh it.", "At Ba, As1 and As2, a coarser mesh of k-points may change the gradient by up to a quarter, or by 0.04 × 10²¹ V/m² where it is small."]}, "run_times": {"this_property": ["r²SCAN single point with electric field gradients (8 atoms, 2,700 k-points): 18 s on 16 vCPUs (AMD EPYC).", "r²SCAN single point with electric field gradients (8 atoms, 1,210 k-points): 27 s on 4 vCPUs (AMD EPYC).", "r²SCAN single point (8 atoms, 576 k-points): 20 s on 4 vCPUs (AMD EPYC).", "Together these used 7.9 vCPU-minutes."]}}